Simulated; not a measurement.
{"formula": "SrTiSi3O9", "space_group": "P-6c2", "property": "large polarons", "method": {"name": "r²SCAN, by Fröhlich's model and Feynman's solution of it, from the band masses, the Born charges and the vibrations at Γ", "program": "dft", "known_error": "In our tests on six simple semiconductors and halides, the electrons' coupling lay within 20% of the value that follows from measurements in five (listed by Devreese, arXiv:cond-mat/0004497) and was half of it in CuCl (whose measured phonon we took from memory), and holes, edges of d or f bands and compounds of Pb, Bi or Po weren't tested."}, "notes": ["Masses are in electron masses, at the polar phonons' energy from each band edge, and α is the Fröhlich coupling. The model leaves out short-range forces, which can trap a carrier whatever its α.", "The remaining notes are on the crystal's structure and ground state.", "In a wide-gap oxide of Ti, V, Nb, Ta, Mo or W, the gap in r²SCAN is typically 0 to 15% below the measured edge of absorption, by our tests."], "caution": "Some of these results are doubtful; see the notes after them.", "values": {"electron_frohlich_coupling": 8.58, "electron_polaron_binding_meV": null, "electron_polaron_mass_m_e": null, "hole_frohlich_coupling": null, "hole_polaron_binding_meV": null, "hole_polaron_mass_m_e": null, "mean_longitudinal_polar_phonon_meV": 68}, "structure": {"cell": {"a": 6.515, "c": 9.82}, "sites": [["Sr", "2a", 0, 0, 0], ["Ti", "2c", "1/3", "2/3", 0], ["Si", "6k", 0.4383, 0.0429, 0.25], ["O", "6k", 0.4104, 0.2791, 0.25], ["O", "12l", 0.0978, 0.4086, 0.1124]], "relaxed_in": "r²SCAN", "starting_structure": "a guess, made by putting other elements into a known structure and scaling its cell"}, "ground_state": {"method": "r²SCAN", "program": "dft", "energy_above_hull_meV_per_atom": 8, "magnetic_order": "none"}, "notes_on_the_results": {"notes": ["ε∞ is 3.09 and ε₀ is 10.6, and 1/ε∞ − 1/ε₀, as a mean over directions, is 0.229. The longitudinal polar modes that screen most lie between 17 and 139 meV. One mean stands for them only roughly.", "Electrons, at Γ: the conductivity mass is 4.3, and α uses ⟨√m⟩² = 6.1. Summed over the polar modes, α is 8.58, and with a mean phonon of 68 meV the length √(ħ/2mω) is 3.0 Å. The polaron is bound by 724 meV, and its mass is 790. With the band's anisotropy, the coupling is taken to add to the polaron's mass as α = 11.01 would in a round band. By direction and band, the masses run from about 2.1 to 14 or more, so one mass stands for them only roughly. The polaron's binding and mass count as no value, since so strongly coupled a carrier may well trap itself and hop, which a large polaron's model doesn't describe. At M the conduction bands are within 0.05 eV of this edge, which a parabola with that conductivity mass wouldn't be, so the electrons' values are rough.", "Holes, at M: the conductivity mass is 2.5, and α uses ⟨√m⟩² = 3.9. Summed over the polar modes, α is 6.88, and with a mean phonon of 68 meV the length √(ħ/2mω) is 3.8 Å. The polaron is bound by 536 meV, and its mass is 360. With the band's anisotropy, the coupling is taken to add to the polaron's mass as α = 10.44 would in a round band. By direction and band, the masses run from about 1.2 to 36 or more, so one mass stands for them only roughly. The polaron's binding and mass are unsure, since so strongly coupled a carrier may well trap itself and hop, which a large polaron's model doesn't describe. None of these numbers for the holes counts as a value, since in r²SCAN another valley at K, or a flat stretch of the band, lies within 0.05 eV of their edge, and the model leaves that out."]}, "run_times": {"this_property": ["r²SCAN DFPT Γ-point phonons, permittivity and Born charges with their ground state (28 atoms, 48 k-points, further k-points of its own for the field's response): 87 s on 16 vCPUs (Intel Xeon).", "r²SCAN single point with band energies, 2 runs (28 atoms, 48 k-points): 14 s (bands at 42 k-points) and 22 s (bands at 49 k-points) on 16 vCPUs.", "r²SCAN single point with band energies, 2 runs (28 atoms, 48 k-points, bands at 3 k-points): 20 to 26 s each on 4 vCPUs (Intel Xeon).", "Together these used 36 vCPU-minutes."]}}